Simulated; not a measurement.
{"series": "Mn in place of Pt at the dislocations of Pt", "what_changes": "the dislocation", "about": "These values are gathered from the members' own records, and the series may have further members that aren't given here. A pair of members is compared in the methods that have both. The methods disagree on it if two put it in opposite orders, each by more than any stated margin, and it's otherwise too close to tell if one is within that margin. Signs are counted likewise. A percentage is null where the mean size is within the margin. Agreement between methods doesn't show that they're right.", "quantities": [{"quantity": "the binding energy at the best place found, in eV (positive for attraction)", "methods_and_checks": ["Plane-wave PAW DFT, on periodic arrays of dislocations 1 to 4 nm apart. PBEsol relaxed the structures, or RPBE those of Fe, Co and Ni, and the other methods are single points. This kind of calculation narrowly missed its check against measurements. r²SCAN gave 9 of 13 bindings within a factor of 1.5 (median error 18%), while H in Al, N in Fe, O in Ta and Ag in Al were 36 to 70% too weak. Differences between like cases had 13 of 16 signs right, but a median error of 53%, where 50% was allowed. That covers only the hosts Al, Fe, Ni, Cu, Ag, Ta and W."], "members": [{"member": "1/2⟨110⟩ edge dislocation", "note": "Its record lists doubts.", "PBEsol": -0.02, "r²SCAN": -0.06, "RPBE": -0.03}, {"member": "1/2⟨110⟩ 60° dislocation", "note": "Its record lists doubts.", "PBEsol": 0.02, "r²SCAN": -0.01, "RPBE": 0.01}], "agreement": {"margin": 0.03, "all methods": {"on_each_member's_sign": {"agree": 0, "disagree": 0, "too_close_to_tell": 2}, "on_each_pair's_order": {"agree": 1, "disagree": 0}}, "r²SCAN against PBEsol": {"on_each_member's_sign": {"agree": 0, "disagree": 0, "too_close_to_tell": 2}, "on_each_pair's_order": {"agree": 1, "disagree": 0}, "mean_difference": -0.035, "mean_absolute_difference_as_percent_of_the_mean_size": null, "mean_absolute_difference_in_changes_between_members_as_percent_of_their_mean_size": 25.0}, "RPBE against PBEsol": {"on_each_member's_sign": {"agree": 0, "disagree": 0, "too_close_to_tell": 2}, "on_each_pair's_order": {"agree": 1, "disagree": 0}, "mean_difference": -0.01, "mean_absolute_difference_as_percent_of_the_mean_size": null, "mean_absolute_difference_in_changes_between_members_as_percent_of_their_mean_size": 0.0}}}]}